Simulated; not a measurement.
{"molecule": "GeCl3(NEtMe)", "what": "The cross section and rate for the ionisation of trichloro(ethylmethylamino)germane by electrons, with its polarisability, in the gas", "formula": "C3H8Cl3GeN", "ligands": {"NEtMe": "ethylmethylamido"}, "about": "Each species is calculated as one molecule in vacuum, in its lowest form found. Molecules are chosen to fill series, and some have never been made.", "series": ["The ions of MCl3(NEtMe), in the gas", "The ions of Ge(NEtMe)X3, in the gas", "The ions of GeCl3X, in the gas"], "method": {"structure": "The lowest form found of the neutral, a singlet, from starts that the learned potential OrbMol-v2 proposed. It was relaxed in ωB97X-D3(BJ), in PySCF.", "cross_section": "The binary-encounter-Bethe (BEB) model of Kim and Rudd (Phys. Rev. A 50, 3954), a formula with no fitted constant, on the binding and kinetic energies of Hartree–Fock orbitals from PySCF 2.15.1. Those are in def2-TZVP. The level with the largest share (98%) of the orbital that ωB97X-D3(BJ)'s ion lacks is moved to ωB97M-V's vertical ionisation energy, as is any that lies above that, and the others keep Hartree–Fock's energies, which are often too deep. The rates depend strongly on those levels, so they're rougher than the peak. It's the total over all the ions that a collision gives, but leaves out excitation followed by autoionisation. Orbitals of like energies are listed together. Atoms beyond Ne have that basis uncontracted, and SBKJC core potentials, after Huo and Kim (Chem. Phys. Lett. 319, 576). Ionisation from those cores is left out.", "on_G₀W₀'s_levels": "The same sum, on ωB97X-D3(BJ)'s orbitals in that basis, with their binding energies from PySCF's G₀W₀ (density-fitted, by analytic continuation), and with no level moved. Each estimates a band of the photoelectron spectrum, without spin–orbit coupling, though beyond about 20 eV a real band often breaks up into satellites. Levels that DFT puts deeper than 40 eV only keep DFT's energies, and are marked so. A level's make-up is Löwdin's, in the free atoms' orbitals.", "dipole_and_polarisability": "ωB97M-V without its VV10 term, in PySCF, with all electrons in x2c-TZVPPall and diffuse functions. The polarisability is the electronic part alone, from the dipole in small static fields."}, "checks_against_measurements": ["On 13 measured peak cross sections of main-group molecules (etchants, CO2 and halides of Si, Ga, Ge and Sn), BEB on Hartree–Fock's levels is off by a mean of 1.54 Å² (20.6%), and it misses the limits that were set beforehand (20% in values, 50% in their differences, and 85% of those with the right sign). Its mean signed error is -9.8%, and its largest is 3.71 Å². Its differences between related molecules are 38% off, and 10 of the 11 that are clearly not zero have the right sign. On those 13, BEB on G₀W₀'s levels is off by 22.7%, and misses the limits too. On 7 more (alcohols, oxides of nitrogen and C2H2), which are too few to judge, the two are off by 12.5% and 20.6%, or 16.1% and 19.5% with a rough value for SiMe4.", "The rates, and the cross sections away from the peak, aren't checked.", "On 240 measured photoelectron bands up to 20 eV, of 50 small closed-shell molecules with no metal (matched in order), G₀W₀ is off by a mean of 0.24 eV (1.6%) and at most 1.0 eV, which passes the limit of 3% that was set beforehand. On 58 measured first bands of closed shells, many with heavy atoms, G₀W₀ is off by a mean of 0.15 eV (1.3%) and at most 0.5 eV, which passes the limit of 3% that was set beforehand. Radicals' aren't checked.", "On 16 measured polarisabilities (of hydrides, halides, three metallocenes and OsO4), ωB97M-V is off by a mean of 0.31 Å³ (3.6%), which passes the limit of 6% that was set beforehand, as do its trends. It had no case like this one, so this counts as unchecked."], "vertical_ionisation_energy_eV": {"ωB97M-V": 8.99, "PBE0-D3(BJ)": 8.82, "r²SCAN-D4": 8.7, "B2GP-PLYP-D3(BJ)": 8.99}, "Hartree–Fock_orbitals_[binding_eV,kinetic_eV,electrons]": [[10.5, 42.6, 2, "moved to the ionisation energy"], [12.6, 25.1, 6], [12.8, 29.3, 2], [13.3, 23.5, 4], [13.7, 27.6, 2], [14.2, 28.7, 2], [14.5, 30.0, 2], [15.0, 23.4, 4], [15.3, 27.5, 2], [15.7, 29.4, 2], [16.8, 29.3, 2], [17.7, 23.1, 2], [17.7, 28.6, 2], [19.6, 25.2, 2], [22.7, 33.4, 2], [25.2, 36.9, 2], [27.8, 36.9, 2], [29.7, 14.7, 4], [30.7, 14.4, 2], [33.3, 43.8, 2], [306.3, 435.9, 6], [423.8, 601.9, 2]], "BEB_cross_section_Å²": {"10 eV": 0.144, "12 eV": 0.435, "15 eV": 2.02, "20 eV": 6.87, "30 eV": 14.0, "50 eV": 20.1, "70 eV": 21.3, "100 eV": 20.7, "200 eV": 16.3, "500 eV": 9.48, "1000 eV": 5.72}, "its_peak": {"eV": 74, "Å²": 21.4}, "BEB_rate_coefficient_for_Maxwellian_electrons_m³_per_s": {"kT = 2 eV": {"value": 3.6e-16, "with_the_methods'_highest_and_lowest_ionisation_energies": [3.6e-16, 4e-16]}, "kT = 3 eV": {"value": 3.3e-15, "with_the_methods'_highest_and_lowest_ionisation_energies": [3.2e-15, 3.4e-15]}, "kT = 5 eV": {"value": 2.4e-14, "with_the_methods'_highest_and_lowest_ionisation_energies": [2.4e-14, 2.5e-14]}, "kT = 10 eV": {"value": 1.4e-13, "with_the_methods'_highest_and_lowest_ionisation_energies": [1.4e-13, 1.4e-13]}}, "on_G₀W₀'s_levels": {"G₀W₀_levels_[binding_eV,kinetic_eV,electrons,make-up]": [[9.3, 43.7, 2, "66% N 2p"], [11.8, 25.5, 4, "93% Cl 3p"], [12.0, 25.4, 2, "92% Cl 3p"], [12.0, 29.6, 2, "65% Cl 3p"], [12.5, 23.9, 4, "92% Cl 3p"], [12.9, 27.7, 2, "34% C 2p, 31% Cl 3p"], [13.4, 28.9, 2, "34% C 2p, 26% Cl 3p"], [13.6, 30.6, 2, "52% C 2p, 26% H 1s"], [14.0, 26.9, 2, "46% Cl 3p, 30% C 2p"], [14.1, 23.4, 2, "59% Cl 3p"], [14.4, 26.4, 2, "38% C 2p, 29% Cl 3p"], [14.7, 29.0, 2, "41% C 2p, 20% H 1s"], [15.6, 29.1, 2, "48% C 2p"], [16.3, 29.6, 2, "48% C 2p, 22% N 2p"], [16.4, 23.6, 2, "38% C 2p, 21% Cl 3p"], [18.1, 26.8, 2, "22% Cl 3p, 21% C 2p"], [20.4, 32.6, 2, "24% H 1s, 23% C 2s"], [22.3, 37.8, 2, "37% C 2s, 30% H 1s"], [24.4, 38.0, 2, "53% C 2s, 26% H 1s"], [25.0, 14.9, 4, "86% Cl 3s"], [26.1, 15.5, 2, "71% Cl 3s"], [28.4, 43.1, 2, "41% N 2s, 22% C 2s"], [280.3, 435.5, 6, "99% C 1s", "DFT's"], [392.7, 601.4, 2, "100% N 1s", "DFT's"]], "BEB_cross_section_Å²": {"10 eV": 0.0827, "12 eV": 0.391, "15 eV": 2.91, "20 eV": 8.54, "30 eV": 16.5, "50 eV": 22.9, "70 eV": 24.0, "100 eV": 23.1, "200 eV": 18.0, "500 eV": 10.4, "1000 eV": 6.22}, "its_peak": {"eV": 71, "Å²": 24.0}, "BEB_rate_coefficient_for_Maxwellian_electrons_m³_per_s": {"kT = 2 eV": 4.3e-16, "kT = 3 eV": 4.1e-15, "kT = 5 eV": 2.9e-14, "kT = 10 eV": 1.6e-13}, "agreement": "Its first level, at 9.34 eV, is 4% above ωB97M-V's vertical ionisation energy. Its peak is 12% above that on Hartree–Fock's levels, and its rate at kT = 3 eV is 25% above theirs."}, "in_ωB97M-V": {"dipole_moment_D": 2.8, "mean_polarisability_Å³": 17.2}, "atoms_in_ωB97X-D3(BJ)_Å": "Ge 0.000 0.000 0.000; Cl 0.602 -1.996 -0.476; Cl -0.345 0.955 -1.863; Cl 1.624 0.943 0.982; C -1.060 -1.376 3.019; C -1.353 0.019 2.469; N -1.478 0.098 1.013; C -2.681 -0.507 0.449; H -1.839 -2.099 2.733; H -0.094 -1.754 2.645; H -1.011 -1.353 4.119; H -0.562 0.717 2.783; H -2.295 0.407 2.895; H -2.725 -1.603 0.584; H -3.570 -0.061 0.926; H -2.741 -0.293 -0.628", "run_times": ["ωB97X-D3(BJ) relaxations of a neutral species, with its vibrations, and its single points in four functionals and with spin–orbit coupling, and its ions at that structure, its Hartree–Fock orbitals and its dipole in small fields, in PySCF (16 atoms): 1,163 s on 8 vCPUs (AMD EPYC).", "ωB97X-D3(BJ) single points of a neutral and its cation, with the neutral's Hartree–Fock orbitals and G0W0 levels, in PySCF (16 atoms): 259 s on 8 vCPUs (Intel Xeon)."]}